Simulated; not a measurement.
{"formula": "Ta0.75Y0.25B2", "space_group": "P6/mmm", "property": "random alloy", "of": {"alloy": "Ta1-xYxB2", "x": 0.25}, "method": {"name": "r²SCAN on a special quasirandom cell of 60 atoms, at 0 K and without the entropy of mixing", "program": "The DFT code, and icet 4.0 for the arrangement", "known_error": "We have no test on such alloys, and in our tests on eight alloys of two metals, the mixing energy missed the measured or fitted one by 17 meV per atom on average, and by 48 in Cu–Au."}, "notes": ["Neither end member was found to have moments, and the cell was calculated without spin.", "The distances are means over each shared site's 12 nearest atoms.", "Our list of phases has no other structure of this formula, so none was compared."], "structure": {"cell": {"a": 3.123, "c": 3.438}, "sites": [[{"Ta": 0.75, "Y": 0.25}, "1a", 0, 0, 0], ["B", "2d", "1/3", "2/3", 0.5]], "relaxed_in": "r²SCAN", "starting_structure": "one between the relaxed TaB2 and YB2, both begun in the structure of TaB2, which is a measured one from the Crystallography Open Database"}, "values": {"mixing_energy_meV_per_atom": -30.9, "interaction_parameter_eV_per_shared_site": -0.494, "formation_energy_eV_per_atom": -0.698, "density_g_per_cm3": 10.27, "volume_Å3_per_atom": 9.68, "volume_above_vegards_law_percent": -1.4, "mean_nearest_neighbour_distances_Å": {"Ta–B": 2.48, "Y–B": 2.52}}, "ground_state": {"method": "r²SCAN", "program": "dft", "energy_above_hull_meV_per_atom": 68}, "notes_on_the_results": {"notes": ["Among measured and predicted phases the hull is of YTaB4 (P6/mmm), Ta5B12 (R-3m) and Ta3B4 (Immm), and lies 99 meV per atom below the end members in this structure, from which the mixing energy is taken.", "The mixing energy takes the end members on the cell's own k-points, and would be −31.1 meV per atom with them on their usual meshes. In our tests on small cells of metals, the k-points left errors of up to 4 meV per atom in the mixing energy.", "The structure is the supercell's average, in TaB2's symmetry, and the atoms lie up to 0.10 Å from its sites. A learned potential took the relaxation's first steps, and DFT finished it.", "The formation energy is relative to bcc Ta, hcp Y (ferromagnetic in r²SCAN, unlike the real metal; the moments lower it by about 40 meV per atom) and α-rhombohedral B."]}, "run_times": {"this_property": ["r²SCAN single point, 9 runs (3 atoms): from 3 s (448 k-points, spin-polarised) to 25 s (3,600 k-points) on 4 vCPUs, summing to 60 s.", "r²SCAN single point, 2 runs: 12 s (3 atoms, 3,600 k-points) and 2.3 min (60 atoms, 180 k-points) on 16 vCPUs (AMD EPYC).", "r²SCAN relaxation, 3 runs (3 atoms): from 4 s (1,584 k-points, 5 steps) to 13 s (6,800 k-points, 4 steps) on 4 vCPUs, summing to 25 s.", "r²SCAN relaxation (3 atoms, 8,820 k-points, 6 steps): 3 s on one H100 GPU.", "r²SCAN relaxation (60 atoms, 80 k-points, 5 steps): 1.9 min on 16 vCPUs (AMD EPYC).", "r²SCAN single point with band energies, 2 runs (3 atoms): 5 s (2,028 k-points, bands at 540 k-points) and 7 s (1,440 k-points, bands at 414 k-points) on 4 vCPUs.", "r²SCAN single point with density of states (3 atoms, 6,137 k-points): 4 s on 4 vCPUs (AMD EPYC 9R05).", "r²SCAN+SOC single point with density of states (3 atoms, 6,137 k-points): 3 s on one H100 GPU.", "The learned potential PET-MAD, first guess at the structure, which DFT may not use (3 atoms): 9 s on 4 vCPUs (Intel Xeon).", "The learned potential PET-MAD, relaxations of the shaken end members, with the choice of their supercell (60 atoms): 20 s on 4 vCPUs (Intel Xeon).", "icet and the learned potential PET-MAD, search for a special quasirandom structure, and its relaxation to start DFT from (60 atoms): 25 s on 4 vCPUs (Intel Xeon).", "Together these used 81 vCPU-minutes and 6 s of an H100.", "Of these, the runs added for a random alloy's supercell (methods run: r²SCAN, a learned potential) used 81 vCPU-minutes and 3 s of an H100.", "A calculation may also rest on runs that weren't added for it.", "Its runs, timed or not, include those on its pure end members."]}}